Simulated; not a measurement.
{"material": "amorphous SiO₂/largely crystalline HfO₂ with an oxide layer of 50% Dy and 50% Ge", "family": "dipole layers between amorphous silica and largely crystalline hafnia", "design": {"dopant": "Ge", "codopant": "Dy", "share": 50}, "added_cations_1e14_per_cm2": {"Dy": 3.63, "Ge": 3.63}, "method": "Learned potentials made this structure. NEP89 quenched the two films, and PET-MAD relaxed them, and then, with every mass set to 25 u, melted the middle of the stack at 5000 K, held it at 3200 K for 4.5 ps, cooled it to 1400 K in 9 ps and then to 100 K, and relaxed it. r²SCAN in our DFT code at 500 eV (PAW, Γ point, dipole correction) then relaxed it for up to 12 steps, towards 0.12 eV/Å. Atoms tagged 0 stayed where the potentials put them, and those tagged 2 moved as one body. The undoped stacks' and crystalline oxides' values were calculated beforehand in our DFT code, with the same PAW files. A threshold shift is the vacuum step of a blank, which is the same stack with a layer of HfO₂, less this stack's. The learned potential is poor for open 4f shells, so it melted Y in place of Dy, and only the DFT relaxation tells the two apart. There Dy is trivalent, with its 4f electrons held in the core, so their levels are left out of the gap.", "check_against_measurements": "This method missed its check: for six elements, differences between mean shifts were 0.32 V off, where 0.25 was allowed and predicting no change gives 0.44. That supports a large change's direction, and not its size. The other quantities are unchecked. Measured with Dy alone, in other stacks: about −0.25 V from a 1 nm cap, of which an unknown share reached the interface (Van Elshocht et al., Journal of Vacuum Science and Technology B 27, 209, 2009). No measured shift was compared for Ge.", "limits": "There is no silicon channel, gate metal or fixed charge, and the layer was put at the interface by hand. The potentials have no explicit long-range electrostatics. PET-MAD's energies favour large dipoles more than r²SCAN's do, so it probably exaggerates differences between layers. The slab's free faces can set its gap. The melt's height is fixed by an assumed volume for each oxide, which the added thickness mostly repeats.", "note": "This is one small glass. Its step scatters from glass to glass by 0.6 to 1.2 V, depending on the layer, so only the mean of many is a prediction. A state's shares are as our DFT code divides it among the atoms, and another division would give other shares.", "caution": "Some of these results are doubtful; see the notes after them.", "zero_of_the_shifts": "The blank only adds HfO₂ to HfO₂, which should shift nothing, yet its vacuum step lies 0.26 ± 0.05 V from that of the stack with no layer, for an unknown cause. So the zero of these shifts is unsure by about that much, and those from the blank were mostly more negative than the measured ones. This layer's mean shift is negative from the blank and positive from the stack with no layer, so the calculation doesn't show which way it moves a threshold.", "threshold_shift_of_all_cells_V": {"mean": -0.188, "standard_error": 0.068, "cells": 127, "mean_from_the_stack_with_no_layer": 0.074}, "r2SCAN": {"vacuum_step_hafnia_less_silica_eV": -0.845, "slab_gap_eV": 4.246, "highest_filled_state_shares": {"O": 0.95, "Si": 0.0, "Hf": 0.03, "Ge": 0.01, "Dy": 0.01}, "lowest_empty_state_shares": {"O": 0.61, "Si": 0.07, "Hf": 0.07, "Ge": 0.2, "Dy": 0.06}, "threshold_shift_V": -0.039, "largest_force_left_eV_per_angstrom": 0.111, "dopants": {"Dy": {"effective_coordination_number": 5.61, "oxygen_bond_angstrom": 2.261, "share_of_its_oxygens_on_Si": 0.0, "share_of_its_oxygens_on_Hf": 0.86}, "Ge": {"effective_coordination_number": 3.96, "oxygen_bond_angstrom": 1.77, "share_of_its_oxygens_on_Si": 0.15, "share_of_its_oxygens_on_Hf": 0.38}}, "Si_O_Si_bridges": 47, "oxygens_on_one_Si": 2, "O_O_bonds": 0}, "structure_from_the_learned_potentials": {"cell_angstrom": [10.5, 10.5, 29.0], "elements": "O Si O O O O Si O O O Si O O Si O O Si Si Si O O Si O O O Si Si O Si O O O Si O O Si Si O O Si O Si O Si O O O O Si Si O O Si O O Si O O Si O O O O O O O Si O O O Si O O O Hf O O O O O Hf O O Hf O O Hf O O O Hf O O O Hf O O O Hf O Hf O O O O O O O O O O O Hf O O Hf Hf Hf O O Hf O O Hf Hf Hf Hf Hf Hf Hf O O O Hf Hf Hf O O O O O O Hf O Ge Ge O O O O O Dy O Ge Dy O O Dy O O Ge O O Dy O O", "tags": "0100100010110011011101001011001101001001100010000001001000010111011011111122122211121122122121122121112221121222221121222221212221111111211112121111111111111111111111", "positions_angstrom": [[7.891, 5.193, 6.254], [9.353, 1.786, 10.336], [6.822, 0.282, 7.984], [1.609, 0.13, 7.934], [1.747, 2.123, 10.152], [0.536, 1.276, 5.812], [8.693, 3.921, 6.918], [8.406, 7.182, 7.955], [3.632, 8.747, 11.732], [0.491, 7.145, 7.847], [8.799, 4.662, 10.032], [7.835, 1.707, 9.795], [2.058, 3.404, 5.304], [9.74, 7.282, 8.894], [9.622, 6.101, 10.052], [7.137, 8.936, 9.808], [4.563, 2.6, 8.192], [2.354, 7.854, 11.336], [3.388, 5.221, 12.523], [7.252, 4.869, 10.502], [5.439, 8.671, 7.687], [10.02, 9.351, 11.126], [3.94, 5.146, 5.165], [1.858, 6.798, 5.574], [5.077, 6.228, 9.512], [4.308, 0.776, 5.864], [5.983, 5.844, 10.818], [9.888, 1.103, 15.519], [6.03, 9.64, 8.837], [7.02, 7.79, 5.781], [6.688, 7.103, 11.572], [3.991, 0.795, 12.175], [7.302, 1.797, 8.25], [9.837, 8.726, 9.646], [4.41, 7.724, 5.419], [0.564, 7.515, 6.251], [7.161, 8.615, 11.391], [9.622, 7.086, 5.623], [4.414, 2.258, 5.115], [2.788, 3.392, 10.362], [9.821, 0.501, 11.315], [1.221, 1.483, 8.736], [6.127, 2.892, 8.29], [3.434, 6.524, 5.901], [4.875, 9.0, 17.13], [3.928, 3.719, 7.238], [5.436, 10.142, 5.506], [4.317, 1.161, 7.455], [8.194, 6.815, 6.375], [3.628, 3.622, 5.649], [8.135, 2.38, 6.966], [2.609, 7.403, 9.793], [0.884, 2.815, 6.233], [3.536, 6.479, 7.511], [10.137, 1.388, 8.975], [1.424, 10.497, 6.312], [8.848, 4.271, 8.479], [2.868, 0.084, 5.576], [5.616, 8.594, 6.07], [9.507, 3.369, 10.805], [0.703, 9.109, 5.994], [6.482, 4.698, 13.687], [2.748, 3.831, 11.929], [4.895, 10.168, 9.888], [10.112, 3.799, 6.145], [4.109, 2.7, 9.729], [3.476, 6.197, 9.089], [1.507, 2.741, 7.749], [4.827, 5.299, 11.786], [8.676, 8.906, 12.05], [4.631, 9.998, 11.501], [2.699, 4.824, 9.548], [6.662, 3.472, 20.072], [5.095, 1.129, 18.065], [10.146, 0.611, 22.356], [8.398, 9.994, 22.069], [10.122, 0.848, 20.235], [6.646, 9.672, 23.88], [8.397, 7.271, 21.876], [8.394, 2.021, 21.869], [10.044, 4.952, 18.486], [5.048, 3.602, 18.262], [6.689, 6.127, 20.252], [4.895, 8.525, 23.458], [10.113, 6.12, 20.201], [5.486, 4.654, 16.211], [1.395, 8.527, 23.461], [1.395, 4.748, 22.071], [3.703, 5.253, 14.104], [4.895, 9.995, 22.066], [8.395, 3.272, 23.455], [3.153, 0.895, 20.155], [8.396, 4.746, 22.069], [1.265, 8.92, 18.121], [8.388, 7.58, 19.714], [3.147, 1.98, 23.825], [3.15, 7.231, 23.834], [8.25, 3.682, 18.147], [6.646, 5.86, 22.36], [0.205, 3.494, 17.024], [10.181, 10.047, 18.619], [2.902, 3.472, 16.457], [4.893, 4.747, 22.07], [6.642, 7.232, 23.828], [6.645, 1.98, 23.823], [1.246, 6.046, 18.187], [3.259, 8.6, 19.686], [4.892, 7.272, 21.874], [5.03, 6.271, 18.26], [4.893, 2.021, 21.869], [10.142, 1.978, 23.828], [1.395, 9.996, 22.068], [3.145, 0.611, 22.354], [1.392, 7.274, 21.879], [6.877, 9.781, 15.472], [8.326, 2.268, 19.788], [8.397, 8.524, 23.46], [4.762, 2.506, 16.422], [3.144, 9.673, 23.881], [1.392, 2.023, 21.871], [4.894, 3.272, 23.455], [10.147, 9.671, 23.884], [10.143, 7.229, 23.837], [1.439, 7.486, 19.688], [10.145, 5.862, 22.363], [1.406, 2.178, 19.806], [1.394, 3.274, 23.457], [6.647, 0.609, 22.353], [3.144, 5.862, 22.362], [8.95, 2.587, 16.514], [8.365, 6.153, 18.242], [7.659, 1.956, 13.212], [6.693, 0.926, 20.161], [6.598, 4.946, 18.581], [4.874, 7.471, 19.822], [4.928, 2.235, 19.768], [6.645, 4.42, 23.883], [6.544, 8.617, 19.634], [8.586, 1.088, 18.098], [2.928, 3.375, 19.568], [3.113, 6.139, 20.213], [10.145, 4.419, 23.885], [1.562, 2.011, 16.066], [3.143, 4.42, 23.885], [7.306, 3.278, 14.288], [5.31, 8.928, 15.417], [8.628, 8.913, 18.105], [4.121, 9.727, 14.396], [1.981, 1.417, 14.176], [0.957, 8.734, 11.613], [1.192, 1.108, 18.033], [6.77, 10.102, 18.009], [5.603, 7.285, 14.82], [3.644, 0.912, 13.932], [8.325, 0.231, 14.133], [6.133, 9.629, 12.148], [10.23, 3.4, 19.789], [3.226, 4.98, 18.1], [2.391, 6.485, 12.212], [4.763, 2.143, 14.448], [5.334, 5.547, 14.744], [6.923, 2.308, 15.856], [3.258, 0.979, 16.356], [3.143, 10.168, 18.124], [10.175, 8.639, 20.09], [8.791, 3.87, 15.004]]}, "structure_after_r2SCAN": {"cell_angstrom": [10.5, 10.5, 29.0], "elements": "O Si O O O O Si O O O Si O O Si O O Si Si Si O O Si O O O Si Si O Si O O O Si O O Si Si O O Si O Si O Si O O O O Si Si O O Si O O Si O O Si O O O O O O O Si O O O Si O O O Hf O O O O O Hf O O Hf O O Hf O O O Hf O O O Hf O O O Hf O Hf O O O O O O O O O O O Hf O O Hf Hf Hf O O Hf O O Hf Hf Hf Hf Hf Hf Hf O O O Hf Hf Hf O O O O O O Hf O Ge Ge O O O O O Dy O Ge Dy O O Dy O O Ge O O Dy O O", "tags": "0100100010110011011101001011001101001001100010000001001000010111011011111122122211121122122121122121112221121222221121222221212221111111211112121111111111111111111111", "positions_angstrom": [[7.891, 5.193, 6.254], [9.354, 1.779, 10.341], [6.822, 0.282, 7.984], [1.609, 0.13, 7.934], [1.76, 2.103, 10.148], [0.536, 1.276, 5.812], [8.693, 3.921, 6.918], [8.406, 7.182, 7.955], [3.682, 8.668, 11.708], [0.491, 7.145, 7.847], [8.798, 4.652, 10.034], [7.839, 1.704, 9.794], [2.058, 3.404, 5.304], [9.74, 7.282, 8.894], [9.61, 6.102, 10.051], [7.162, 8.924, 9.773], [4.563, 2.6, 8.192], [2.378, 7.813, 11.335], [3.385, 5.19, 12.527], [7.246, 4.817, 10.496], [5.439, 8.671, 7.687], [10.063, 9.338, 11.101], [3.94, 5.146, 5.165], [1.858, 6.798, 5.574], [5.073, 6.172, 9.513], [4.308, 0.776, 5.864], [5.989, 5.804, 10.816], [9.954, 0.824, 15.457], [6.03, 9.64, 8.837], [7.02, 7.79, 5.781], [6.746, 7.057, 11.522], [4.035, 0.706, 12.205], [7.302, 1.797, 8.25], [9.858, 8.731, 9.623], [4.41, 7.724, 5.419], [0.564, 7.515, 6.251], [7.197, 8.57, 11.344], [9.622, 7.086, 5.623], [4.414, 2.258, 5.115], [2.795, 3.371, 10.36], [9.845, 0.478, 11.292], [1.221, 1.483, 8.736], [6.127, 2.892, 8.29], [3.434, 6.524, 5.901], [5.052, 8.753, 17.082], [3.928, 3.719, 7.238], [5.436, 10.142, 5.506], [4.317, 1.161, 7.455], [8.194, 6.815, 6.375], [3.628, 3.622, 5.649], [8.135, 2.38, 6.966], [2.605, 7.366, 9.788], [0.884, 2.815, 6.233], [3.536, 6.479, 7.511], [10.136, 1.396, 8.972], [1.424, 10.497, 6.312], [8.848, 4.271, 8.479], [2.868, 0.084, 5.576], [5.616, 8.594, 6.07], [9.514, 3.361, 10.807], [0.703, 9.109, 5.994], [6.474, 4.421, 13.681], [2.758, 3.806, 11.917], [4.905, 10.144, 9.893], [10.112, 3.799, 6.145], [4.119, 2.69, 9.729], [3.476, 6.168, 9.084], [1.507, 2.741, 7.749], [4.846, 5.315, 11.829], [8.717, 8.856, 12.008], [4.672, 9.932, 11.506], [2.696, 4.796, 9.533], [6.892, 3.175, 20.105], [5.256, 0.834, 18.072], [10.379, 0.316, 22.345], [8.631, 9.7, 22.058], [10.347, 0.558, 20.22], [6.879, 9.378, 23.87], [8.63, 6.976, 21.866], [8.627, 1.726, 21.859], [10.267, 4.664, 18.458], [5.296, 3.319, 18.269], [6.932, 5.851, 20.266], [5.128, 8.23, 23.447], [10.332, 5.826, 20.183], [5.392, 4.421, 16.186], [1.628, 8.232, 23.451], [1.627, 4.453, 22.061], [3.679, 5.157, 14.105], [5.128, 9.701, 22.056], [8.628, 2.977, 23.445], [3.371, 0.594, 20.144], [8.629, 4.451, 22.058], [1.471, 8.629, 18.105], [8.611, 7.293, 19.702], [3.38, 1.685, 23.814], [3.383, 6.936, 23.823], [8.454, 3.387, 18.153], [6.878, 5.565, 22.35], [0.32, 3.222, 16.932], [10.388, 9.754, 18.605], [3.017, 3.178, 16.537], [5.126, 4.452, 22.059], [6.875, 6.937, 23.818], [6.877, 1.685, 23.812], [1.472, 5.739, 18.182], [3.48, 8.307, 19.643], [5.124, 6.977, 21.863], [5.299, 5.99, 18.278], [5.126, 1.726, 21.858], [10.375, 1.684, 23.817], [1.628, 9.702, 22.058], [3.378, 0.316, 22.344], [1.625, 6.979, 21.868], [7.046, 9.51, 15.423], [8.552, 1.963, 19.771], [8.63, 8.229, 23.449], [4.897, 2.24, 16.45], [3.377, 9.378, 23.871], [1.625, 1.729, 21.861], [5.127, 2.977, 23.444], [10.38, 9.376, 23.874], [10.376, 6.934, 23.827], [1.66, 7.189, 19.668], [10.378, 5.567, 22.352], [1.647, 1.885, 19.806], [1.626, 2.979, 23.447], [6.88, 0.314, 22.343], [3.377, 5.567, 22.351], [9.058, 2.327, 16.457], [8.586, 5.862, 18.235], [7.66, 1.668, 13.215], [6.925, 0.627, 20.127], [6.839, 4.652, 18.642], [5.096, 7.192, 19.824], [5.147, 1.942, 19.764], [6.877, 4.125, 23.872], [6.757, 8.332, 19.6], [8.792, 0.802, 18.065], [3.163, 3.083, 19.554], [3.347, 5.851, 20.196], [10.378, 4.124, 23.874], [1.697, 1.761, 16.087], [3.376, 4.125, 23.874], [7.294, 2.99, 14.283], [5.464, 8.688, 15.369], [8.838, 8.626, 18.097], [4.307, 9.527, 14.336], [2.09, 1.198, 14.192], [0.991, 8.715, 11.595], [1.4, 0.826, 18.016], [6.969, 9.824, 17.993], [5.704, 7.04, 14.763], [3.766, 0.724, 13.981], [8.459, -0.04, 14.074], [6.178, 9.558, 12.122], [10.481, 3.104, 19.736], [3.489, 4.722, 18.085], [2.385, 6.451, 12.217], [4.881, 1.982, 14.451], [5.34, 5.311, 14.715], [6.99, 2.094, 15.913], [3.437, 0.703, 16.291], [3.346, 9.894, 18.098], [10.397, 8.351, 20.077], [8.818, 3.581, 14.937]]}, "notes_on_the_results": {"known_limit": "Where our DFT code holds a lanthanide's 4f shell in the core, it uses pslibrary's PAW files with an added f projector. That projector was set by agreement with VASP, so a repeat in VASP isn't wholly independent. "}, "run_times": ["melt and quench of 2 cells with the learned potential PET-MAD, 64 runs (166 atoms): 1,964 to 5,375 s each on 4 vCPUs (AMD EPYC, Intel Xeon).", "r²SCAN relaxation in our DFT code, 128 runs (166 atoms): 105 to 1,311 s each on 16 vCPUs (AMD EPYC, Intel Xeon).", "HSE06 single point in our DFT code, 4 runs (166 atoms): 472 to 553 s each on 16 vCPUs (AMD EPYC)."]}